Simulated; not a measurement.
{"formula": "C23H13NO2", "space_group": "P2_1/m", "property": "orbital make-up of the electronic states", "method": {"name": "r²SCAN+rVV10, with Löwdin's projections of the states", "program": "our DFT code", "known_error": "In our tests on 61 crystals, our DFT code and VASP agreed within 0.05 eV on a centre and 1 point on a share nine times in ten, but another choice of orbitals often changes a share by 10 to 60% of itself, and typically moves a centre by 0.1 eV, or by 0.3 for an early metal's d and 0.7 for a metal's p."}, "notes": ["Our DFT code projects the states on free atoms' orbitals, made orthogonal by Löwdin's method, and our own script averages over energy, so counts and shares are approximate.", "A shell's centre is the mean energy of the middle 80% of its filled states, over all its element's atoms, and its marks are the means around their 10% and 90% points. Its count includes its share of the bonds, so a formally empty shell has one too.", "What a shell has below the lowest energy that is counted, as in the 2s bands of N, O and F, is left out, so its count can be short.", "Energies are from the valence-band top, and states are counted down to −12 eV. A shell may have gaps between its marks, so its centre is a mean and needn't be a level. Weight in a distant band can pull a mark far out, and the centre too.", "The shares of the highest filled and the lowest empty state are means over any states that are degenerate with them. Those within 0.3 eV can differ, since a flatter band nearby can outweigh that state.", "The rest of the states lies in shells that aren't named, such as most elements' outer s, or in no orbital, as between the atoms."], "caution": "The crystal's structure or ground state is in some doubt; see the notes after the results.", "structure": {"cell": {"a": 9.571, "b": 6.826, "c": 11.675, "beta": 94.75}, "sites": [["C", "2e", -0.0015, 0.25, 0.1234], ["C", "2e", 0.0136, 0.25, 0.5736], ["C", "2e", 0.0644, 0.25, 0.8973], ["C", "2e", 0.0954, 0.25, 0.7756], ["C", "2e", 0.1514, 0.25, 0.5428], ["C", "2e", 0.1419, 0.25, 0.1012], ["C", "2e", 0.1754, 0.25, 0.9874], ["C", "2e", 0.2339, 0.25, 0.7441], ["C", "2e", 0.2603, 0.25, 0.6283], ["C", "2e", 0.2507, 0.25, 0.1997], ["C", "2e", 0.3227, 0.25, 0.9591], ["C", "2e", 0.353, 0.25, 0.8315], ["C", "2e", 0.4564, 0.25, 0.3835], ["C", "2e", 0.7118, 0.25, 0.1575], ["C", "2e", 0.7519, 0.25, 0.0469], ["C", "2e", 0.8131, 0.25, 0.2522], ["C", "2e", 0.8957, 0.25, 0.0274], ["C", "2e", 0.9534, 0.25, 0.2357], ["C", "2e", 0.9862, 0.25, 0.6883], ["C", "4f", 0.3018, 0.0734, 0.2462], ["C", "4f", 0.4043, 0.074, 0.3378], ["H", "2e", 0.0315, 0.25, 0.3082], ["H", "2e", 0.1745, 0.25, 0.4535], ["H", "2e", 0.368, 0.25, 0.6068], ["H", "2e", 0.5388, 0.25, 0.4532], ["H", "2e", 0.6013, 0.25, 0.1712], ["H", "2e", 0.6734, 0.25, 0.9742], ["H", "2e", 0.7788, 0.25, 0.3383], ["H", "2e", 0.8795, 0.25, 0.7118], ["H", "2e", 0.9269, 0.25, 0.5077], ["H", "4f", 0.2646, 0.5631, 0.2074], ["H", "4f", 0.4455, 0.5642, 0.3711], ["O", "2e", 0.4227, 0.25, 0.0299], ["O", "2e", 0.4746, 0.25, 0.8085], ["N", "2e", 0.9309, 0.25, 0.9173]], "relaxed_in": "r²SCAN+rVV10", "starting_structure": "a measured one from the Crystallography Open Database"}, "values": {"filled_shells": {"C 2p": {"electrons_per_atom": 2.7, "centre_eV": -4.88, "lower_mark_eV": -9.6, "upper_mark_eV": -1.1}, "H 1s": {"electrons_per_atom": 0.7, "centre_eV": -5.74, "lower_mark_eV": -9.8, "upper_mark_eV": -3.1}, "O 2p": {"electrons_per_atom": 4.5, "centre_eV": -3.55, "lower_mark_eV": -6.7, "upper_mark_eV": -0.4}, "N 2p": {"electrons_per_atom": 3.5, "centre_eV": -3.47, "lower_mark_eV": -8.9, "upper_mark_eV": -0.8}}, "shares_within_0.3_eV_of_the_valence_band_top_percent": {"C 2p": 51, "O 2p": 41, "N 2p": 3, "the rest": 4}, "shares_within_0.3_eV_of_the_conduction_band_bottom_percent": {"C 2p": 63, "O 2p": 34, "the rest": 3}, "shares_of_the_highest_filled_state_percent": {"C 2p": 90, "N 2p": 7, "O 2p": 2, "the rest": 1}, "shares_of_the_lowest_empty_state_percent": {"C 2p": 62, "O 2p": 35, "the rest": 3}}, "ground_state": {"method": "r²SCAN+rVV10", "program": "our DFT code", "energy_above_hull_meV_per_atom": 226, "magnetic_order": "none"}, "notes_on_the_results": {"notes": ["The remaining notes are on the crystal's structure and ground state.", "Its volume ends 6% smaller than in the measured structure from which it began. The calculation leaves out thermal and zero-point expansion.", "In our tests on crystals of molecules, so narrow a gap in r²SCAN+rVV10 was typically 25 to 40% narrower than HSE06's, which may itself be too narrow."]}, "run_times": {"this_property": ["Our DFT code, r²SCAN+rVV10 single point with density of states (78 atoms, 36 k-points, 240-point k-mesh for the density of states): 74 s on 16 vCPUs (AMD EPYC)."]}}